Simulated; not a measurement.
{"formula": "VPt14Zn", "space_group": "P4/mmm", "property": "magnetic ground state among collinear orders", "method": {"name": "r²SCAN", "program": "dft", "known_error": "On metals of V to Ni other than oxides and halides in our tests, it told rightly whether a magnet has a net moment or is an antiferromagnet in 82 of 96, made strong magnets' net moments 14% too large on average, and gave moments to 13 of 22 that have no magnetic order. Its competing phases and elements may have used any of our builds. Put on one zero, their energies agreed within 0.13 meV per atom in nine of ten, but about one magnetic run in fifty ended in another state."}, "notes": ["The moments are spins alone, and a site's is that within a sphere whose radius is about 0.4 of its atom's shortest bond.", "A label such as Pt4 counts that element's sites, in the structure's order.", "The values with spin–orbit coupling rest on a further run, with no atom moved and the spins started along c. All the others leave it out.", "Plain r²SCAN's moments in the antiferromagnetic metals that we tested were about right where the measured ones are large, but 1 to 2 μB too high where those are about 2 μB or less. Plain r²SCAN also gives moments, small or large, to many metals that have no magnetic order."], "caution": "Some of these results are doubtful; see the notes after them.", "values": {"magnetic_order": "antiferromagnetic", "kind_of_order_is_decided_in_this_method": true, "net_moment_μB_per_formula_unit": 0.0, "site_moments_μB": {"V": [1.07, -1.07], "Pt4": [0.05, -0.05], "Pt5": [0.03, -0.03]}, "with_spin_orbit": {"sizes_of_spin_moments_μB": {"V": 1.0}}, "without_it_on_the_same_k_points": {"sizes_of_spin_moments_μB": {"V": 0.95}}, "list_of_orders": [{"order": "the ground state's order (spins opposed in none of the V–V pairs at 5.52 Å and all at 7.87 Å)", "energy_meV_per_magnetic_atom": -6.6}, {"order": "parallel spins", "energy_meV_per_magnetic_atom": 0}, {"order": "spins opposed in half of the V–V pairs at 5.52 Å and all at 7.87 Å (0.8 μB on V)", "energy_meV_per_magnetic_atom": 7.6}, {"order": "spins opposed in all of the V–V pairs at 5.52 Å and all at 7.87 Å (0.7 μB on V)", "energy_meV_per_magnetic_atom": 8.1}]}, "structure": {"cell": {"a": 5.515, "c": 7.892}, "sites": [["V", "1a", 0, 0, 0], ["Pt", "1b", 0, 0, 0.5], ["Pt", "1d", 0.5, 0.5, 0.5], ["Pt", "2e", 0, 0.5, 0.5], ["Pt", "2f", 0, 0.5, 0], ["Pt", "8r", 0.2482, 0.2482, 0.2416], ["Zn", "1c", 0.5, 0.5, 0]], "relaxed_in": "r²SCAN", "starting_structure": "a calculated one from the Alexandria database"}, "ground_state": {"method": "r²SCAN", "program": "dft", "energy_above_hull_meV_per_atom": 26}, "notes_on_the_results": {"notes": ["By their coarse meshes of k-points, the list's energies can be several meV off.", "Spins are parallel out to 7.80 Å, and opposed in all of the V–V pairs at 7.89 Å and in all at 9.63 Å. The spins form alternating (001) layers, 7.9 Å apart.", "This is the lowest state found from eight collinear starts. The list's distances and energies, per V, are from rougher runs with fewer k-points, on the structure relaxed from parallel spins. With the two compared states relaxed and with the full k-points, this state lies 5.5 meV per V below parallel spins. The list leaves out further states, from +9.1 up."]}}